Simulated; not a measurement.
{"formula": "Sr2IrGe", "space_group": "Amm2", "property": "optical response and colour of a metal", "method": {"name": "r²SCAN", "program": "dft", "known_error": "In our tests on 21 metals, its reflectance near 633 nm missed the measured one by 4 percentage points in the median, but by 19 to 28 in copper, TiN and AuAl₂, and in an earlier test by 38 in VN."}, "notes": ["The spectrum is that of independent particles, without local fields or spin–orbit coupling. The free electrons' damping isn't calculated, but taken as 0.1 eV. The transitions between bands are smeared by 0.1 eV, and their lifetimes, which would smooth peaks and dips, are left out.", "The lowest plasmon is taken as the first energy at which ε₁ rises through zero with an ε₂ under 2, or under 5 if that zero is sharp. The strongest peak of energy loss can lie far higher."], "caution": "The crystal's structure or ground state is in some doubt; see the notes after the results.", "structure": {"cell": {"a": 4.335, "b": 4.786, "c": 10.839}, "sites": [["Sr", "2a", 0, 0, 0], ["Sr", "2b", 0.5, 0, 0.2889], ["Ir", "2a", 0, 0, 0.694], ["Ge", "2b", 0.5, 0, 0.5963]], "relaxed_in": "r²SCAN", "starting_structure": "a calculated one from the Open Quantum Materials Database"}, "values": {"unscreened_plasma_energy_of_free_electrons_eV": 3.45, "least_unscreened_plasma_energy_over_polarisations_eV": 1.66, "polarisation_of_plasmon_and_onset": "along a", "lowest_plasmon_eV": 6.98, "interband_onset_eV": null, "reflectance_percent": {"450 nm": 50, "550 nm": 47, "633 nm": 53, "650 nm": 52}, "permittivity_at_633_nm": {"ε1": -3.3, "ε2": 17}, "interband_ε2": {"0.5 eV": 20, "0.75 eV": 18, "1 eV": 14, "1.25 eV": 15, "1.5 eV": 16, "2 eV": 16, "3 eV": 7.9, "5 eV": 4.9}, "plasmonic_quality_−ε1/ε2_at_633_nm": 0.19, "colour_CIELAB": {"L*": 76, "a*": 4, "b*": -1, "C*": 4}, "sunlight_absorbed_by_an_opaque_piece_percent": 51, "daylight_through_a_10_nm_film_percent": 35, "width_of_hyperbolic_range_eV": 0.43, "absorption_of_a_small_sphere_in_water_um2_per_um3": {"400 to 700 nm": 19, "700 to 1350 nm": 5.3}, "mean_interband_ε2_from_800_to_2500_nm": 16}, "ground_state": {"method": "r²SCAN", "program": "dft", "energy_above_hull_meV_per_atom": 51, "magnetic_order": "none"}, "notes_on_the_results": {"notes": ["A reflectance is a flat surface's at normal incidence, and the colour is that of its mirror reflection in daylight. They and ε are means over polarisations. The film is free-standing, and the sunlight is AM1.5G. The sphere is far smaller than the wavelength, and a value for a range is a mean over photon energy.", "The crystal is so anisotropic that the film is calculated from the whole tensor of ε, and not from its mean. The film's value is the daylight that passes through flat grains which are much wider than the wavelength, averaged over all their orientations, for unpolarised light that falls face on. A single crystal 10 nm thick would pass 32 to 43%, depending on its orientation. A film whose grains are far smaller than its thickness would pass 35%, by Bruggeman's effective medium. We haven't tested either model of the grains against a measured film, and grains of a size between them can give a value outside both.", "The free electrons' plasma energy is 3.45 eV (5.5 along a, 1.8 along b and 1.7 along c). The plasmon is given for light polarised along a, where the crystal conducts best. That polarisation's ε₁ first rises through zero at 5.65 eV, but with an ε₂ of 2.5 that is too damped to count as a plasmon. With such a loss a zero counts only if its width is under a fifth of its energy, and this one's width is 1.79 eV. The lowest zero that is sharp, or has little loss, is the plasmon at 6.98 eV. By axis, the lowest plasmons are: 6.98 eV (a zero at 5.65 eV is too damped) along a, none under 8 eV (a zero at 0.36 eV is too damped) along b and none under 8 eV (a zero at 0.36 eV is too damped) along c.", "Up to 8 eV, the mean ε₂ of the transitions between bands has local peaks of 21 at 0.6 eV, 19 at 1.8 eV and 5.8 at 5.4 eV. For light polarised along a, the ε₂ of the transitions between bands is already over 1 at 0.3 eV, the lowest energy that is looked at, so no onset is given. A clear window, in which it stays under 1 just above the plasmon, is looked for only where the plasmon lies under 5 eV.", "At 633 nm, by axis, ε is −17 + 24i along a, 5.0 + 13i along b and 2.0 + 16i along c. Depending on the polarisation, it reflects 72% along a, 41% along b and 47% along c, a contrast of 31 points.", "The absorption of a small sphere of it in water has no strong, clear peak between 0.5 and 5 eV, but rises to 74 μm² per μm³ by 5 eV. The sphere's plasmon needs ε₁ near −3.5 and a small ε₂.", "From 0.49 eV to 0.92 eV the crystal is hyperbolic: ε₁ is negative for one polarisation and positive for another, and in both larger in size than ε₂. The loss matters least at 0.84 eV, where ε is −37 + 29i along a, 4.9 + 11i along b and 16 + 6.3i along c. Its lower end is set by the positive ε₁, and just beyond it ε is 7.3 + 7.7i along c. Its upper end is set by the negative ε₁, and just beyond it ε is −24 + 24i along a.", "The remaining notes are on the crystal's structure and ground state.", "Another structure of this formula, one from Alexandria in space group R3m, lies 6 meV per atom below the crystal."]}, "run_times": {"this_property": ["r²SCAN single point with independent-particle optics (4 atoms, 480 k-points, 240-point k-mesh for the optics, 73 bands, k·p interpolation between the k-points): 54 s on 4 vCPUs (AMD EPYC)."]}}